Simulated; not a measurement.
{"formula": "Nb2S3", "space_group": "C2/m", "property": "magnetic moments under pressure", "method": {"name": "r²SCAN, from cells of slightly less and more volume with the shape and atoms relaxed, at 0 K", "program": "dft", "known_error": "In our tests of r²SCAN on three strongly magnetic metals, the net moment's fall with pressure was within 12% of the measured one in two of them, but three times too small in YFe₂, and in 29 crystals whose d ln m/d ln V was 1 or more, another meta-GGA found no magnetic order in half, and typically differed by a factor of two in the rest."}, "caution": "The crystal's structure or ground state is in some doubt; see the notes after the results.", "values": {"log_moment_slope_with_log_volume": null, "hydrostatic_bulk_modulus_GPa": 90.7}, "structure": {"cell": {"a": 13.47, "b": 3.343, "c": 9.688, "beta": 124.16}, "sites": [["Nb", "4i", 0.1552, 0, 0.3685], ["Nb", "4i", 0.2556, 0, 0.1327], ["S", "4i", 0.0951, 0, 0.8302], ["S", "4i", 0.3661, 0, 0.4616], ["S", "4i", 0.3759, 0, 0.8458]], "relaxed_in": "r²SCAN", "starting_structure": "a guess, made by putting other elements into another crystal's structure, and relaxing or resizing it with learned potentials"}, "ground_state": {"method": "r²SCAN", "program": "dft", "energy_above_hull_meV_per_atom": 76, "magnetic_order": "ferromagnetic", "kind_of_order_is_decided_in_this_method": false}, "notes_on_the_results": {"notes": ["With 2% less and more volume (steps of 0.02 in ln V), and the shape and atoms relaxed, in the same magnetic order, the pressure changes by +1.97 and −1.66 GPa, which is a bulk modulus of 90.7 GPa. Each 1% of volume changes a by 0.45%, b by 0.24% and c by 0.25%, and the angles too.", "The moments are too weak for a slope, at 0.027 μB per atom. From the squeezed cell to the stretched one, the integral of the spin density's size is 0.021, 0.027 and 0.030 μB per atom.", "The remaining notes are on the crystal's structure and ground state.", "The crystal lies 76 meV per atom above another structure of this formula, one from our own calculations in space group P6_322.", "The magnetic order is undecided, since the lowest states are too close to rank with confidence. DFT often gives a metal weak moments that the real one lacks, so this one's may not be real."]}, "run_times": {"this_property": ["r²SCAN relaxation in a fixed cell, 9 runs (10 atoms, 540 k-points, spin-polarised): from 34 s (3 steps) to 73 s (6 steps) on 16 vCPUs, summing to 7.7 min."]}}